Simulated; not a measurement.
{"formula": "Y2PdCu4Ga3", "space_group": "P-4m2", "property": "relaxed structure and formation energy", "method": {"name": "r²SCAN", "program": "dft", "known_error": "On alloys and other crystals with few anions or none in our tests, it missed measured formation enthalpies by 0.05 eV per atom and volumes by 1.5% on average. Its competing phases and elements may have used any of our builds. Put on one zero, their energies agreed within 0.13 meV per atom in nine of ten, but about one magnetic run in fifty ended in another state."}, "notes": ["The hull is built from a list of measured and predicted phases of these elements, in the same method. Most of those were relaxed by a learned potential and then loosely by DFT, which in a few left the potential's cell as it was.", "In our tests the cohesive energies of 22 transition metals missed by 0.4 eV per atom on average, and a compound carries its elements' errors in proportion.", "The states at the Fermi level are averaged over about 0.1 eV.", "A label such as Cu1 counts that element's sites, in the structure's order.", "The formation energy is relative to hcp Y (ferromagnetic in r²SCAN, unlike the real metal; the moments lower that metal by about 40 meV per Y atom), fcc Pd (ferromagnetic in r²SCAN, unlike the real metal; the moments lower that metal by about 10 meV per Pd atom), fcc Cu and α-Ga.", "Our list of phases has no other structure of this formula, so none was compared."], "values": {"formation_energy_eV_per_atom": -0.46, "energy_above_hull_meV_per_atom": 76, "cohesive_energy_eV_per_atom": 4.1, "band_gap_eV": 0.0, "states_at_fermi_level_per_eV_per_atom": 0.54, "unenhanced_sommerfeld_coefficient_mJ_per_K2_per_mol_of_atoms": 1.28, "density_g_per_cm3": 7.37, "volume_Å3_per_atom": 16.85, "magnetic_order": "none", "dimensions_of_bonding": 3, "is_polar": false, "nearest_neighbours_Å": {"Cu–Ga": 2.37, "Pd–Cu": 2.51, "Y–Cu": 3.07}, "neighbours": {"Y": "8 Cu (4 at 3.07 and 4 at 3.26 Å), 6 Ga (4 at 3.10 and 2 at 3.32 Å) and 2 Pd at 3.32 Å", "Pd": "4 Cu at 2.51 Å, 4 Ga at 2.84 Å and 4 Y at 3.32 Å [distorted cuboctahedron]", "Cu1 and Cu2": "4 Ga at 2.42 Å, 4 Cu at 2.84 Å and 4 Y at 3.26 Å [distorted cuboctahedron]", "Cu3": "3 Ga (1 at 2.37 and 2 at 2.51 Å), 2 Pd at 2.51 Å and 4 Y at 3.07 Å", "Ga1": "4 Cu at 2.51 Å, 4 Pd at 2.84 Å and 4 Y at 3.32 Å [distorted cuboctahedron]", "Ga2": "5 Cu (1 at 2.37 and 4 at 2.42 Å) and 4 Y at 3.10 Å"}, "shortest_distances_of_other_pairs_Å": {"Ga–Ga": 3.91}, "lowest_mixture_of_other_formulas": [{"formula": "YCu4Ga", "space_group": "Cmmm", "share_of_atoms": 0.6, "formation_energy_eV_per_atom": -0.321, "structure_is_by_analogy": true}, {"formula": "YPdGa2", "space_group": "Cmcm", "share_of_atoms": 0.4, "formation_energy_eV_per_atom": -0.857, "structure_is_from": "the Materials Project"}], "energy_above_that_mixture_meV_per_atom": 76}, "structure": {"cell": {"a": 4.023, "c": 10.411}, "sites": [["Y", "2g", 0, 0.5, 0.2536], ["Pd", "1a", 0, 0, 0], ["Cu", "1c", 0.5, 0.5, 0.5], ["Cu", "1d", 0, 0, 0.5], ["Cu", "2g", 0, 0.5, 0.8561], ["Ga", "1b", 0.5, 0.5, 0], ["Ga", "2g", 0, 0.5, 0.6285]], "relaxed_in": "r²SCAN", "before_relaxation": {"source": "a calculated one from the Alexandria database", "space_group": "P-4m2", "cell": {"a": 3.974, "c": 10.945}, "sites": [["Y", "2g", 0, 0.5, 0.2479], ["Pd", "1a", 0, 0, 0], ["Cu", "1c", 0.5, 0.5, 0.5], ["Cu", "1d", 0, 0, 0.5], ["Cu", "2g", 0, 0.5, 0.8524], ["Ga", "1b", 0.5, 0.5, 0], ["Ga", "2g", 0, 0.5, 0.633]]}}, "notes_on_the_results": {"notes": ["DFT reaches this structure both by itself and after a learned potential has taken the relaxation's first steps. No distortion of lower symmetry was looked for, except any that an order of spins or orbitals brings, so the crystal may be unstable against one.", "No lower state came from starting with parallel or opposed spins."]}, "run_times": {"relaxation_and_ground_state": ["The learned potential PET-MAD, first guess at the structure, which DFT may not use (10 atoms): 13 s on 4 vCPUs (AMD EPYC).", "r²SCAN single point, 11 runs: from 18 s (10 atoms, 64 k-points, spin-polarised) to 1.8 min (20 atoms, 98 k-points, spin-polarised, light settings) on 4 vCPUs (Intel Xeon), summing to 8.2 min.", "r²SCAN single point, 2 runs (20 atoms, 108 k-points, spin-polarised, light settings): 49 to 91 s each on 16 vCPUs (Intel Xeon).", "r²SCAN relaxation, 3 runs (10 atoms): from 13 s (256 k-points, 5 steps) to 16 s (576 k-points, 6 steps) on 16 vCPUs, summing to 44 s.", "r²SCAN relaxation (10 atoms, 100 k-points, 5 steps): 31 s on 4 vCPUs (Intel Xeon).", "r²SCAN single point with band energies (10 atoms, 256 k-points, bands at 148 k-points): 10 s on 16 vCPUs (AMD EPYC).", "Together these used 88 vCPU-minutes."]}}